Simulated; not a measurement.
{"formula": "AlMoO(PO4)2", "space_group": "P4/ncc", "property": "lattice thermal conductivity", "of": {"temperature_K": 300}, "method": {"name": "the phonons' Boltzmann equation with three-phonon, four-phonon and isotope scattering but none by spins, and wave-like tunnelling between branches, on forces from r²SCAN+U", "program": "The DFT code, phono3py 4.13 and FourPhonon 1.3, with our own scripts for the force constants", "known_error": "In our test of r²SCAN near 300 K on 7 crystals with such strongly damped phonons, it was typically a factor of 1.4 from the measured value, and mostly too low. None of those was a metal or a magnet, or held hydrogen."}, "notes": ["The conductivity is a mean over directions, for the perfect lattice as it is at 0 K, whether or not that survives to this temperature.", "The force constants were fitted to the forces in 28 randomly displaced supercells, with Born charges found by perturbation theory with PBEsol+U, on the crystal as relaxed in that, with a U of 4.38 eV on Mo.", "The forces are those of the antiferromagnetic state that was calculated, at 0 K. Heat that the spins carry is left out, and so is their scattering of phonons. That scattering would lower the lattice's part, above all where the spins are disordered. In our test at 300 K, MnF₂, MnO and MnTe, and NiO and Fe₂O₃ with a U, came out at 0.7 to 1.4 times their measured conductivities, but Cr₂O₃ at 3.4 times.", "The strongest bonds set the cubic forces' share, which says little of a loosely held atom.", "The carriers' medians are weighted by the heat that each mode carries, and that of the free path needn't be the product of the other two. These medians follow whichever modes still carry the heat, so more scattering can raise them.", "Branches are counted from the lowest at each wavevector.", "The phonons' mesh has 125 wavevectors, and a listed mode's share of the heat is that of all its equivalent wavevectors together. The modes nearest Γ also stand for the longer waves that the mesh misses, so their shares, and those of the lowest frequencies, depend on the mesh. The four-phonon rates are sampled at random, so the lifetime and share of a mode that is scattered mostly that way can be far off.", "Tunnelling between branches is in the conductivity, and is left out of the shares of the heat and of the medians.", "An element's sites are numbered in the order in which the structure lists them.", "The heat capacity and the diffusivity too are the vibrations' alone.", "Wavevectors q are in the reciprocal axes of the conventional cell.", "The remaining notes are on the crystal's structure and ground state.", "The gap in r²SCAN+U may be too narrow, but a U on Mo or W can also open a gap in a crystal that is really a metal.", "r²SCAN+U can choose the wrong magnetic order, or give one to a crystal that really has none.", "A U can give moments to a compound with one d electron that really has none, as it does the metal SrVO₃, and VO₂, whose ions really pair."], "caution": "Some of these results are doubtful; see the notes after them.", "structure": {"origin_choice": 2, "cell": {"a": 8.812, "c": 8.718}, "sites": [["Al", "4b", 0.75, 0.25, 0], ["Mo", "4c", 0.25, 0.25, 0.1708], ["P", "8f", 0.0651, 0.9349, 0.25], ["O", "4c", 0.25, 0.25, 0.4793], ["O", "16g", 0.085, 0.1067, 0.2265], ["O", "16g", 0.1178, 0.6512, 0.6084]], "relaxed_in": "r²SCAN+U (U = 2.7 eV on Mo)", "starting_structure": "a measured one from the Crystallography Open Database"}, "values": {"conductivity_W_per_m_K": 1.7, "conductivity_by_axis_W_per_m_K": {"a": 1.6, "b": 1.6, "c": 1.7}, "isotopically_pure_conductivity_W_per_m_K": 1.7, "conductivity_in_100_nm_grains_W_per_m_K": 1.5, "conductivity_by_axis_within_one_100_nm_grain_W_per_m_K": {"a": 1.5, "b": 1.5, "c": 1.6}, "frequency_below_which_heat_is_carried_in_100_nm_grains_cm-1": {"50%": 90, "90%": 481}, "percent_of_heat_by_the_lowest_three_branches_in_100_nm_grains": 36, "lattice_thermal_diffusivity_mm2_per_s": 0.82, "isochoric_heat_capacity_MJ_per_m3_K": 2.01, "heat_carriers": {"median_free_path_nm": 3.7, "median_speed_km_per_s": 2.4, "median_lifetime_ps": 2.0, "percent_of_heat_capacity_that_carries_half_the_heat": 1.6}, "frequency_below_which_heat_is_carried_cm-1": {"50%": 79, "90%": 464}, "percent_of_heat_by_frequency_cm-1": {"0 to 100": 59, "100 to 200": 19, "200 to 300": 6, "300 to 400": 4, "400 to 500": 5, "500 to 600": 4, "over 600": 3}, "percent_of_heat_by_branch": {"1": 21, "2": 13, "3": 10, "4": 0, "5": 1, "6": 1, "7 to 156": 55}, "modes_that_carry_the_most_heat": [{"branch": 1, "at": "q = (1/5, 0, 1/5)", "equivalent_wavevectors": 8, "frequency_cm-1": 34, "speed_km_per_s": 2.9, "lifetime_ps": 12, "percent_of_heat": 6.1}, {"branch": 3, "at": "q = (1/5, 0, 1/5)", "equivalent_wavevectors": 8, "frequency_cm-1": 42, "speed_km_per_s": 4.3, "lifetime_ps": 5.7, "percent_of_heat": 6.1}, {"branch": 2, "at": "q = (1/5, 1/5, 0)", "equivalent_wavevectors": 4, "frequency_cm-1": 40, "speed_km_per_s": 3.6, "lifetime_ps": 16, "percent_of_heat": 5.8}, {"branch": 1, "at": "q = (1/5, 0, 0)", "equivalent_wavevectors": 4, "frequency_cm-1": 18, "speed_km_per_s": 2.4, "lifetime_ps": 16, "percent_of_heat": 3.1}, {"branch": 2, "at": "q = (0, 0, 1/5)", "equivalent_wavevectors": 2, "frequency_cm-1": 17, "speed_km_per_s": 2.6, "lifetime_ps": 24, "percent_of_heat": 2.8}, {"branch": 1, "at": "q = (0, 0, 1/5)", "equivalent_wavevectors": 2, "frequency_cm-1": 17, "speed_km_per_s": 2.6, "lifetime_ps": 24, "percent_of_heat": 2.8}, {"branch": 3, "at": "q = (0, 0, 1/5)", "equivalent_wavevectors": 2, "frequency_cm-1": 32, "speed_km_per_s": 3.9, "lifetime_ps": 10, "percent_of_heat": 2.6}, {"branch": 12, "at": "q = (2/5, 1/5, 1/5)", "equivalent_wavevectors": 16, "frequency_cm-1": 86, "speed_km_per_s": 2.9, "lifetime_ps": 2.8, "percent_of_heat": 1.9}], "heat_capacity_weighted_anharmonic_linewidth_percent_of_frequency": 6.0, "that_linewidth_without_four_phonon_scattering_percent": 1.9, "cubic_forces_at_classical_thermal_displacements_percent_of_harmonic": 13, "four_phonon_percent_of_heat_carrying_phonons_scattering": 36, "tunnelling_percent_of_conductivity": 35}, "ground_state": {"method": "r²SCAN+U", "program": "dft", "energy_above_hull_meV_per_atom": 0, "magnetic_order": "antiferromagnetic"}, "notes_on_the_results": {"notes": ["The conductivity would be 78% higher without four-phonon scattering, and unchanged in the relaxation-time approximation. The rise without four-phonon scattering is more than those collisions' share suggests, partly since it rests on modes with little other scattering, which are sampled coarsely.", "Our own correction for the longest sound waves, which phono3py's mesh samples poorly, gives 9% of the conductivity.", "The grains' walls are taken to scatter every phonon. The conductivity in grains includes 0.59 W/(m K) of tunnelling, which was calculated again with the walls' scattering added to the modes' widths. The values by axis within one grain include tunnelling.", "Tunnelling isn't calculated again for the mean values without four-phonon scattering and with one isotope of each element, but is held at 0.58 W/(m K).", "By the fitted force constants, the lowest optical mode at Γ is 45 cm⁻¹, with 68% of its kinetic energy on O (33% on O3 and 29% on O2) and 31% on Mo; and the lowest mode of the waves that double the cell, at X, is 42 cm⁻¹, moving the atoms mostly along c, with 55% of its kinetic energy on O (32% on O3 and 18% on O2), 25% on Mo and 14% on P. A mode can be low because its atoms are heavy, so these shares needn't show which atom is held most loosely.", "At 300 K its phonons are strongly damped. Heat then also shifts their frequencies, which is left out, and can change the value by a third or more.", "The widths and the four-phonon share may be too high, and the conductivity too low, since the crystal has stiff bonds, with phonons up to 1266 cm⁻¹, and where such bonds swing, as in a molecular ion, this method can overstate four-phonon scattering.", "A separate calculation of its harmonic spectrum, by frozen waves, found no imaginary mode at its own wavevectors."]}, "run_times": {"this_property": ["Drawing of randomly displaced supercells: 3 s on 4 vCPUs (AMD EPYC).", "r²SCAN+U single point, 32 runs (spin-polarised): from 34 s (208 atoms, 1 k-point) to 3.0 min (260 atoms, 4 k-points) on 16 vCPUs (AMD EPYC), summing to 35 min.", "PBEsol+U single point, 3 runs (52 atoms, spin-polarised): from 21 s (3×3×3 k-mesh) to 44 s (54 k-points) on 16 vCPUs (AMD EPYC), summing to 93 s.", "PBEsol+U search for the lowest filling of the orbitals (52 atoms, 4 k-points, spin-polarised, light settings): 44 s on 4 vCPUs (AMD EPYC).", "PBEsol+U relaxation (52 atoms, 3×3×3 k-mesh, spin-polarised, 6 steps): 57 s on 16 vCPUs (AMD EPYC).", "PBEsol+U single point with band energies, 2 runs (52 atoms, 54 k-points, spin-polarised): 1.9 min (bands at 37 k-points) and 2.1 min (bands at 54 k-points) on 16 vCPUs (AMD EPYC).", "PBEsol+U DFPT permittivity and Born charges with their ground state (52 atoms, 3×3×3 k-mesh, 4×4×4 k-mesh for the field's response in a reduced basis, spin-polarised): 7.9 min on 16 vCPUs (AMD EPYC).", "phono3py and FourPhonon, phonon Boltzmann transport with three-phonon scattering and randomly sampled four-phonon processes, after a fit of force constants to given forces (52 atoms, 125 three-phonon q-points): 7.9 min on 16 vCPUs (AMD EPYC).", "Together these used 15 vCPU-hours."]}}